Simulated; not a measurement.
{"formula": "Ti2WRh9", "space_group": "R3m", "property": "optical response and colour of a metal", "method": {"name": "r²SCAN", "program": "dft", "known_error": "In our tests on 21 metals, its reflectance near 633 nm missed the measured one by 4 percentage points in the median, but by 19 to 28 in copper, TiN and AuAl₂, and in an earlier test by 38 in VN."}, "notes": ["The spectrum is that of independent particles, without local fields or spin–orbit coupling. The free electrons' damping isn't calculated, but taken as 0.1 eV. The transitions between bands are smeared by 0.1 eV, and their lifetimes, which would smooth peaks and dips, are left out.", "A reflectance is a flat surface's at normal incidence, and the colour is that of its mirror reflection in daylight. They and ε are means over polarisations. The film is free-standing and has that mean ε, and the sunlight is AM1.5G. The sphere is far smaller than the wavelength, and a value for a range is a mean over photon energy.", "The lowest plasmon is taken as the first energy at which ε₁ rises through zero with an ε₂ under 2, or under 5 if that zero is sharp. The strongest peak of energy loss can lie far higher. Over 8 eV ε₁ often grazes zero, so the plasmon can be many eV wide, and another zero could have counted. Its energy hasn't been tested against measurement."], "structure": {"cell": {"a": 5.428, "c": 19.728}, "sites": [["Ti", "3a", 0, 0, 0], ["Ti", "3a", 0, 0, 0.2199], ["W", "3a", 0, 0, 0.4388], ["Rh", "9b", 0.1652, 0.8348, 0.7752], ["Rh", "9b", 0.1659, 0.8341, 0.5521], ["Rh", "9b", 0.1682, 0.8318, 0.3306]], "relaxed_in": "r²SCAN", "starting_structure": "a calculated one, made by putting other elements into a structure from the Materials Project or the Crystallography Open Database and relaxing it with the learned potential PET-OMat"}, "values": {"unscreened_plasma_energy_of_free_electrons_eV": 4.65, "least_unscreened_plasma_energy_over_polarisations_eV": 3.93, "polarisation_of_plasmon_and_onset": "across c", "lowest_plasmon_eV": 10.06, "interband_onset_eV": null, "reflectance_percent": {"450 nm": 71, "550 nm": 64, "633 nm": 60, "650 nm": 60}, "permittivity_at_633_nm": {"ε1": 15, "ε2": 40}, "interband_ε2": {"0.5 eV": 83, "0.75 eV": 56, "1 eV": 49, "1.25 eV": 38, "1.5 eV": 36, "2 eV": 40, "3 eV": 35, "5 eV": 8.1}, "colour_CIELAB": {"L*": 84, "a*": -1, "b*": -6, "C*": 6}, "sunlight_absorbed_by_an_opaque_piece_percent": 35, "daylight_through_a_10_nm_film_percent": 8, "width_of_hyperbolic_range_eV": 0.0, "absorption_of_a_small_sphere_in_water_um2_per_um3": {"400 to 700 nm": 5.5, "700 to 1350 nm": 3.2}, "mean_interband_ε2_from_800_to_2500_nm": 50}, "ground_state": {"method": "r²SCAN", "program": "dft", "energy_above_hull_meV_per_atom": 7, "magnetic_order": "none"}, "notes_on_the_results": {"notes": ["The free electrons' plasma energy is 4.65 eV (5.0 across c and 3.9 along c). The plasmon is given for light polarised across c, where the crystal conducts best. That polarisation's ε₁ first rises through zero at 0.99 eV, but with an ε₂ of 48 that is too damped to count as a plasmon. The lowest zero that is sharp, or has little loss, is the plasmon at 10.06 eV.", "Up to 8 eV, the mean ε₂ of the transitions between bands has a local peak of 53 at 2.5 eV. For light polarised across c, the ε₂ of the transitions between bands is already over 1 at 0.3 eV, the lowest energy that is looked at, so no onset is given. A clear window, in which it stays under 1 just above the plasmon, is looked for only where the plasmon lies under 5 eV.", "At 633 nm, depending on the polarisation, it reflects 61% across c and 58% along c, a contrast of 3 points.", "The absorption of a small sphere of it in water has no strong, clear peak between 0.5 and 5 eV, but rises to 44 μm² per μm³ by 5 eV. The sphere's plasmon needs ε₁ near −3.5 and a small ε₂.", "From 0.99 eV to 1.29 eV, ε₁ is negative for one polarisation and positive for another. But to count as hyperbolic it has to be larger in size than ε₂ in both, and no such range is 0.05 eV wide. Within that stretch it comes nearest at 1.13 eV, where ε is 2.8 + 41i across c and −3.6 + 52i along c.", "The remaining notes are on the crystal's structure and ground state.", "The crystal lies 7 meV per atom above another structure of this formula, one from Alexandria in space group P4/mmm."]}, "run_times": {"this_property": ["r²SCAN single point with independent-particle optics (12 atoms, 432 k-points, 210 bands, k·p interpolation between the k-points): 3.4 min on 4 vCPUs (AMD EPYC)."]}}